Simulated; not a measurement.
{"formula": "Y2Ru3RhSi4", "space_group": "P-4m2", "property": "electric field gradients and quadrupole couplings", "method": {"name": "r²SCAN", "program": "dft", "known_error": "In our tests on 74 crystals, 83 quadrupole couplings of various elements lay typically 10% from the measured ones, and within 25% four times in five, though small ones can be far off."}, "caution": "Some of these results are doubtful; see the notes after them.", "structure": {"cell": {"a": 4.133, "c": 9.642}, "sites": [["Y", "2g", 0, 0.5, 0.2462], ["Ru", "1a", 0, 0, 0], ["Ru", "1b", 0.5, 0.5, 0], ["Ru", "1c", 0.5, 0.5, 0.5], ["Rh", "1d", 0, 0, 0.5], ["Si", "2g", 0, 0.5, 0.6215], ["Si", "2g", 0, 0.5, 0.8823]], "relaxed_in": "r²SCAN", "starting_structure": "a guess, made by putting other elements into another crystal's structure, and relaxing or resizing it with learned potentials"}, "values": {"sites": null}, "ground_state": {"method": "r²SCAN", "program": "dft", "energy_above_hull_meV_per_atom": 0, "magnetic_order": "none"}, "notes_on_the_results": {"notes": ["The gradients are for atoms at rest. Vzz is the tensor's principal value of largest size, in 10²¹ V/m², and η its asymmetry. C_Q is the size of eQVzz/h, for ¹⁰¹Ru, which has spin 5/2 and Q = +460 mb (Stone, IAEA, INDC(NDS)-0833, 2021). A site's number counts its element's sites in the structure's order. None is given as a value, since a gradient at Ru didn't settle.", "At Ru1, Vzz = +7.04 along c and η = 0, so ¹⁰¹Ru has C_Q = 78.3 MHz and its highest NQR line at 23.5 MHz.", "At Ru2, Vzz = +6.95 along c and η = 0, so ¹⁰¹Ru has C_Q = 77.2 MHz and its highest NQR line at 23.2 MHz.", "The gradient at Ru3 didn't settle, since its Vzz of about −0.08 changes by 0.06 on a coarser mesh of k-points.", "By Löwdin's projections, Ru1's d orbitals hold 7.57 electrons, and dxy + dx²−y² − (dxz + dyz)/2 − dz² is −0.14, with z along the axis of Vzz; Ru2's d orbitals hold 7.57 electrons, and dxy + dx²−y² − (dxz + dyz)/2 − dz² is −0.15, with z along the axis of Vzz. These counts move charge from anions to cations, so they compare only between sites with like neighbours, and to about 0.03 electron. A positive imbalance makes Vzz more positive, but uneven p orbitals, which aren't counted, often outweigh it.", "Vzz at other sites: Y −7.84, Rh +1.90, Si1 −1.38 (with η = 0.90, so of unsure sign), Si2 +2.40.", "At another element's site that isn't called unsure, a coarser mesh of k-points may change the gradient by up to a quarter, or by 0.04 × 10²¹ V/m² where it is small."]}, "run_times": {"this_property": ["r²SCAN single point with electric field gradients (10 atoms, 2,352 k-points): 21 s on 16 vCPUs (AMD EPYC).", "r²SCAN single point with electric field gradients (10 atoms, 1,152 k-points): 44 s on 4 vCPUs (AMD EPYC).", "r²SCAN single point (10 atoms, 576 k-points): 38 s on 4 vCPUs (AMD EPYC).", "Together these used 11 vCPU-minutes."]}}